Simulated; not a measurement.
{"material": "amorphous La₀.₆Ta₀.₄O₁.₉ on 4H-SiC", "family": "amorphous insulators on GaN and silicon carbide", "design": {"channel": "4H-SiC", "host": "La", "guest": "Ta", "share": 0.4, "nitrogen": 0}, "what": "one periodic stack of amorphous La₀.₆Ta₀.₄O₁.₉ and 4H-SiC(0001), with two interfaces", "formula": "La18Ta12C120H24O69Si120", "method": "Quenched from the melt with the learned potential PET-MAD, and partly relaxed in r²SCAN with the channel's inner planes held. The barriers use this stack's line-up, HSE06 edges for the channel, and dielectric-dependent PBE0 edges for the vibrating glass. The channel is two mirrored halves, whose backs are capped with hydrogen and face each other across a gap.", "check_against_measurements": {"summary": "Barriers for holes were compared with 18 photoemission values from three groups, mostly of simple oxides on GaN. A change of insulator within one group's values was 0.63 eV off, against 1.03 eV for predicting no change, but among the metal oxides alone it was hardly better than predicting no change. Barriers for electrons failed the same check (1.6 eV off, no better than no change), and oxynitrides, the interface's own dipole and the other properties are unchecked.", "properties": {"barrier for holes": {"bar": "missed, with an error in a change of 0.63 eV, where 0.5 was allowed and predicting no change gives 1.03", "least_change_taken_as_resolved": "0.65 eV"}}, "failed": {"barrier for electrons": "an error in a change of 1.63 eV, against a bar of 0.50 and 1.60 for predicting no change"}}, "known_limit": "Against 12 measured cases on GaN and SiC, ten of this method's conduction edges were within about 0.8 eV, as often high as low. MgO's was about 3 eV too low, and that of an oxide of Al and Ti 1.5 eV too high. So a change in the barrier for electrons between insulators was no better than predicting none.", "caveats": ["By our own rule, a cell is partly crystallised if its cations' strongest Bragg peak is over half a perfect crystal's. Glassy ones have 0.15 to 0.4 of it, and some lie between.", "The hybrid's gaps of these glasses can miss those of real films by about 2 eV either way. Silica's is 9.9 eV against a measured 8.9 (Afanas'ev and Stesmans, 2000), and MgO's barriers on GaN are 2.3 eV for holes and 0.1 for electrons, against a measured 1.2 and 2.8 (Supardan and colleagues, 2019)."], "quench_ps": 13.8, "partly_crystallised": false, "strongest_bragg_peak_of_the_cations": 0.334, "barriers_ev": {"electrons": 0.036, "holes": 2.701}, "r2scan_gap_at_one_k_point_ev": 2.179, "largest_force_left_ev_angstrom": 0.084, "structure_from_learned_potential": {"lattice_angstrom": [[9.228, 5.328, 0.0], [-9.228, 5.328, 0.0], [0.0, 0.0, 43.931]], "sites_fractional": [["Si", 0.9987, 0.5029, 0.6224], ["Si", 0.1679, 0.8353, 0.6239], ["Si", 0.0055, 0.0018, 0.625], ["Si", 0.1627, 0.3362, 0.6236], ["Si", 0.3328, 0.6661, 0.6228], ["Si", 0.3336, 0.1683, 0.6231], ["Si", 0.4959, 0.4981, 0.6222], ["Si", 0.6643, 0.8302, 0.6252], ["Si", 0.4996, 0.0011, 0.6258], ["Si", 0.6679, 0.3359, 0.6227], ["Si", 0.8287, 0.6646, 0.6253], ["Si", 0.8349, 0.1717, 0.6255], ["C", 0.1667, 0.6695, 0.6093], ["C", 0.3338, 0.0013, 0.6098], ["C", 0.1666, 0.1691, 0.6099], ["C", 0.3303, 0.4985, 0.6086], ["C", 0.5015, 0.8356, 0.6102], ["C", 0.4987, 0.3329, 0.6089], ["C", 0.6649, 0.6663, 0.6096], ["C", 0.8348, 0.0009, 0.6123], ["C", 0.6669, 0.1661, 0.6102], ["C", 0.8333, 0.5036, 0.6089], ["C", 0.9987, 0.8326, 0.6108], ["C", 0.9976, 0.3348, 0.6089], ["Si", 0.1666, 0.6674, 0.5664], ["Si", 0.3337, 0.0001, 0.5667], ["Si", 0.1665, 0.167, 0.5666], ["Si", 0.3326, 0.4995, 0.5661], ["Si", 0.5007, 0.8342, 0.567], ["Si", 0.4995, 0.3329, 0.5662], ["Si", 0.6665, 0.6668, 0.5667], ["Si", 0.8335, 0.0002, 0.5676], ["Si", 0.6668, 0.1661, 0.567], ["Si", 0.8333, 0.501, 0.5663], ["Si", 0.9995, 0.8329, 0.5671], ["Si", 0.9991, 0.3333, 0.5663], ["C", 0.1667, 0.5, 0.5523], ["C", 0.3333, 0.8333, 0.5523], ["C", 0.1667, 1.0, 0.5523], ["C", 0.3333, 0.3333, 0.5523], ["C", 0.5, 0.6667, 0.5523], ["C", 0.5, 0.1667, 0.5523], ["C", 0.6667, 0.5, 0.5523], ["C", 0.8333, 0.8333, 0.5523], ["C", 0.6667, 1.0, 0.5523], ["C", 0.8333, 0.3333, 0.5523], ["C", 0.0, 0.6667, 0.5523], ["C", 0.0, 0.1667, 0.5523], ["Si", 0.1667, 0.5, 0.5092], ["Si", 0.3333, 0.8333, 0.5092], ["Si", 0.1667, 1.0, 0.5092], ["Si", 0.3333, 0.3333, 0.5092], ["Si", 0.5, 0.6667, 0.5092], ["Si", 0.5, 0.1667, 0.5092], ["Si", 0.6667, 0.5, 0.5092], ["Si", 0.8333, 0.8333, 0.5092], ["Si", 0.6667, 1.0, 0.5092], ["Si", 0.8333, 0.3333, 0.5092], ["Si", 0.0, 0.6667, 0.5092], ["Si", 0.0, 0.1667, 0.5092], ["C", 0.1667, 0.6667, 0.4948], ["C", 0.3333, 0.0, 0.4948], ["C", 0.1667, 0.1667, 0.4948], ["C", 0.3333, 0.5, 0.4948], ["C", 0.5, 0.8333, 0.4948], ["C", 0.5, 0.3333, 0.4948], ["C", 0.6667, 0.6667, 0.4948], ["C", 0.8333, 0.0, 0.4948], ["C", 0.6667, 0.1667, 0.4948], ["C", 0.8333, 0.5, 0.4948], ["C", 0.0, 0.8333, 0.4948], ["C", 0.0, 0.3333, 0.4948], ["Si", 0.1667, 0.6667, 0.4519], ["Si", 0.3333, 0.0, 0.4519], ["Si", 0.1667, 0.1667, 0.4519], ["Si", 0.3333, 0.5, 0.4519], ["Si", 0.5, 0.8333, 0.4519], ["Si", 0.5, 0.3333, 0.4519], ["Si", 0.6667, 0.6667, 0.4519], ["Si", 0.8333, 0.0, 0.4519], ["Si", 0.6667, 0.1667, 0.4519], ["Si", 0.8333, 0.5, 0.4519], ["Si", 0.0, 0.8333, 0.4519], ["Si", 0.0, 0.3333, 0.4519], ["C", 1.0, 0.5, 0.4377], ["C", 0.1667, 0.8333, 0.4377], ["C", 0.0, 0.0, 0.4377], ["C", 0.1667, 0.3333, 0.4377], ["C", 0.3333, 0.6667, 0.4377], ["C", 0.3333, 0.1667, 0.4377], ["C", 0.5, 0.5, 0.4377], ["C", 0.6667, 0.8333, 0.4377], ["C", 0.5, 1.0, 0.4377], ["C", 0.6667, 0.3333, 0.4377], ["C", 0.8333, 0.6667, 0.4377], ["C", 0.8333, 0.1667, 0.4377], ["Si", 1.0, 0.5, 0.3945], ["Si", 0.1667, 0.8333, 0.3945], ["Si", 0.0, 0.0, 0.3945], ["Si", 0.1667, 0.3333, 0.3945], ["Si", 0.3333, 0.6667, 0.3945], ["Si", 0.3333, 0.1667, 0.3945], ["Si", 0.5, 0.5, 0.3945], ["Si", 0.6667, 0.8333, 0.3945], ["Si", 0.5, 1.0, 0.3945], ["Si", 0.6667, 0.3333, 0.3945], ["Si", 0.8333, 0.6667, 0.3945], ["Si", 0.8333, 0.1667, 0.3945], ["C", 0.1667, 0.6667, 0.3802], ["C", 0.3333, 0.0, 0.3802], ["C", 0.1667, 0.1667, 0.3802], ["C", 0.3333, 0.5, 0.3802], ["C", 0.5, 0.8333, 0.3802], ["C", 0.5, 0.3333, 0.3802], ["C", 0.6667, 0.6667, 0.3802], ["C", 0.8333, 0.0, 0.3802], ["C", 0.6667, 0.1667, 0.3802], ["C", 0.8333, 0.5, 0.3802], ["C", 0.0, 0.8333, 0.3802], ["C", 0.0, 0.3333, 0.3802], ["H", 0.1667, 0.6667, 0.3558], ["H", 0.3333, 0.0, 0.3558], ["H", 0.1667, 0.1667, 0.3558], ["H", 0.3333, 0.5, 0.3558], ["H", 0.5, 0.8333, 0.3558], ["H", 0.5, 0.3333, 0.3558], ["H", 0.6667, 0.6667, 0.3558], ["H", 0.8333, 0.0, 0.3558], ["H", 0.6667, 0.1667, 0.3558], ["H", 0.8333, 0.5, 0.3558], ["H", 0.0, 0.8333, 0.3558], ["H", 0.0, 0.3333, 0.3558], ["Si", 0.9999, 0.5049, 0.0016], ["Si", 0.1658, 0.832, 0.0012], ["Si", 0.0012, 0.9981, 0.9982], ["Si", 0.1596, 0.3345, 0.9994], ["Si", 0.3297, 0.6623, 0.0024], ["Si", 0.3362, 0.1648, 0.9993], ["Si", 0.4947, 0.494, 0.998], ["Si", 0.6627, 0.8325, 0.0001], ["Si", 0.4939, 0.9913, 0.0001], ["Si", 0.667, 0.3342, 0.9971], ["Si", 0.8342, 0.669, 0.9993], ["Si", 0.8315, 0.1663, 0.9987], ["C", 0.167, 0.6679, 0.0157], ["C", 0.3323, 0.9984, 0.0144], ["C", 0.1664, 0.1669, 0.0122], ["C", 0.3303, 0.4955, 0.0141], ["C", 0.4978, 0.8301, 0.0154], ["C", 0.5008, 0.3321, 0.0133], ["C", 0.6636, 0.6643, 0.0126], ["C", 0.8341, 0.9996, 0.0127], ["C", 0.663, 0.164, 0.0122], ["C", 0.8299, 0.5005, 0.0137], ["C", 0.9992, 0.8337, 0.0143], ["C", 0.9949, 0.333, 0.0144], ["Si", 0.1667, 0.6671, 0.0581], ["Si", 0.3334, 0.0, 0.0575], ["Si", 0.1666, 0.1667, 0.0565], ["Si", 0.333, 0.4987, 0.0573], ["Si", 0.4999, 0.8331, 0.0579], ["Si", 0.5005, 0.3333, 0.0567], ["Si", 0.6659, 0.6658, 0.0566], ["Si", 0.8339, 0.0002, 0.0567], ["Si", 0.6661, 0.1667, 0.0565], ["Si", 0.8319, 0.4998, 0.057], ["Si", 0.9996, 0.8335, 0.0573], ["Si", 0.9989, 0.3329, 0.0573], ["C", 0.1667, 0.5, 0.0715], ["C", 0.3333, 0.8333, 0.0715], ["C", 0.1667, 1.0, 0.0715], ["C", 0.3333, 0.3333, 0.0715], ["C", 0.5, 0.6667, 0.0715], ["C", 0.5, 0.1667, 0.0715], ["C", 0.6667, 0.5, 0.0715], ["C", 0.8333, 0.8333, 0.0715], ["C", 0.6667, 1.0, 0.0715], ["C", 0.8333, 0.3333, 0.0715], ["C", 0.0, 0.6667, 0.0715], ["C", 0.0, 0.1667, 0.0715], ["Si", 0.1667, 0.5, 0.1146], ["Si", 0.3333, 0.8333, 0.1146], ["Si", 0.1667, 1.0, 0.1146], ["Si", 0.3333, 0.3333, 0.1146], ["Si", 0.5, 0.6667, 0.1146], ["Si", 0.5, 0.1667, 0.1146], ["Si", 0.6667, 0.5, 0.1146], ["Si", 0.8333, 0.8333, 0.1146], ["Si", 0.6667, 1.0, 0.1146], ["Si", 0.8333, 0.3333, 0.1146], ["Si", 0.0, 0.6667, 0.1146], ["Si", 0.0, 0.1667, 0.1146], ["C", 0.1667, 0.6667, 0.129], ["C", 0.3333, 0.0, 0.129], ["C", 0.1667, 0.1667, 0.129], ["C", 0.3333, 0.5, 0.129], ["C", 0.5, 0.8333, 0.129], ["C", 0.5, 0.3333, 0.129], ["C", 0.6667, 0.6667, 0.129], ["C", 0.8333, 0.0, 0.129], ["C", 0.6667, 0.1667, 0.129], ["C", 0.8333, 0.5, 0.129], ["C", 0.0, 0.8333, 0.129], ["C", 0.0, 0.3333, 0.129], ["Si", 0.1667, 0.6667, 0.172], ["Si", 0.3333, 0.0, 0.172], ["Si", 0.1667, 0.1667, 0.172], ["Si", 0.3333, 0.5, 0.172], ["Si", 0.5, 0.8333, 0.172], ["Si", 0.5, 0.3333, 0.172], ["Si", 0.6667, 0.6667, 0.172], ["Si", 0.8333, 0.0, 0.172], ["Si", 0.6667, 0.1667, 0.172], ["Si", 0.8333, 0.5, 0.172], ["Si", 0.0, 0.8333, 0.172], ["Si", 0.0, 0.3333, 0.172], ["C", 1.0, 0.5, 0.1862], ["C", 0.1667, 0.8333, 0.1862], ["C", 0.0, 0.0, 0.1862], ["C", 0.1667, 0.3333, 0.1862], ["C", 0.3333, 0.6667, 0.1862], ["C", 0.3333, 0.1667, 0.1862], ["C", 0.5, 0.5, 0.1862], ["C", 0.6667, 0.8333, 0.1862], ["C", 0.5, 1.0, 0.1862], ["C", 0.6667, 0.3333, 0.1862], ["C", 0.8333, 0.6667, 0.1862], ["C", 0.8333, 0.1667, 0.1862], ["Si", 1.0, 0.5, 0.2293], ["Si", 0.1667, 0.8333, 0.2293], ["Si", 0.0, 0.0, 0.2293], ["Si", 0.1667, 0.3333, 0.2293], ["Si", 0.3333, 0.6667, 0.2293], ["Si", 0.3333, 0.1667, 0.2293], ["Si", 0.5, 0.5, 0.2293], ["Si", 0.6667, 0.8333, 0.2293], ["Si", 0.5, 1.0, 0.2293], ["Si", 0.6667, 0.3333, 0.2293], ["Si", 0.8333, 0.6667, 0.2293], ["Si", 0.8333, 0.1667, 0.2293], ["C", 0.1667, 0.6667, 0.2436], ["C", 0.3333, 0.0, 0.2436], ["C", 0.1667, 0.1667, 0.2436], ["C", 0.3333, 0.5, 0.2436], ["C", 0.5, 0.8333, 0.2436], ["C", 0.5, 0.3333, 0.2436], ["C", 0.6667, 0.6667, 0.2436], ["C", 0.8333, 0.0, 0.2436], ["C", 0.6667, 0.1667, 0.2436], ["C", 0.8333, 0.5, 0.2436], ["C", 0.0, 0.8333, 0.2436], ["C", 0.0, 0.3333, 0.2436], ["H", 0.1667, 0.6667, 0.268], ["H", 0.3333, 0.0, 0.268], ["H", 0.1667, 0.1667, 0.268], ["H", 0.3333, 0.5, 0.268], ["H", 0.5, 0.8333, 0.268], ["H", 0.5, 0.3333, 0.268], ["H", 0.6667, 0.6667, 0.268], ["H", 0.8333, 0.0, 0.268], ["H", 0.6667, 0.1667, 0.268], ["H", 0.8333, 0.5, 0.268], ["H", 0.0, 0.8333, 0.268], ["H", 0.0, 0.3333, 0.268], ["La", 0.3585, 0.608, 0.784], ["O", 0.6636, 0.8153, 0.6632], ["Ta", 0.4613, 0.7907, 0.9361], ["O", 0.3265, 0.7334, 0.9025], ["O", 0.4796, 0.6297, 0.7124], ["La", 0.6644, 0.552, 0.9237], ["O", 0.2989, 0.3925, 0.7571], ["O", 0.3469, 0.1602, 0.9619], ["O", 0.4641, 0.478, 0.8107], ["Ta", 0.0037, 0.3759, 0.6905], ["O", 0.6698, 0.3425, 0.6587], ["O", 0.5865, 0.0245, 0.8095], ["O", 0.3202, 0.0018, 0.7874], ["O", 0.8568, 0.3807, 0.714], ["O", 0.885, 0.8367, 0.9049], ["O", 0.1577, 0.832, 0.9638], ["Ta", 0.9311, 0.4979, 0.7902], ["Ta", 0.6016, 0.0244, 0.763], ["La", 0.0607, 0.9884, 0.8623], ["O", 0.8858, 0.8715, 0.8218], ["O", 0.174, 0.8517, 0.6619], ["O", 0.6459, 0.0221, 0.7207], ["O", 0.1686, 0.5213, 0.7087], ["La", 0.5121, 0.7394, 0.8665], ["Ta", 0.3723, 0.9444, 0.8259], ["O", 0.1772, 0.9755, 0.9088], ["O", 0.4859, 0.479, 0.9606], ["O", 0.7915, 0.034, 0.7739], ["Ta", 0.4492, 0.3799, 0.8546], ["O", 0.4553, 0.3202, 0.8956], ["O", 0.2252, 0.8788, 0.72], ["La", 0.0445, 0.2574, 0.7724], ["La", 0.7223, 0.2306, 0.8494], ["O", 0.8496, 0.1861, 0.6634], ["La", 0.8462, 0.998, 0.7003], ["O", 0.8113, 0.6596, 0.6627], ["La", 0.5033, 0.1317, 0.9231], ["O", 0.4406, 0.8403, 0.7594], ["O", 0.5514, 0.695, 0.9152], ["La", 0.4151, 0.2744, 0.7785], ["O", 0.0077, 0.5263, 0.9653], ["La", 0.9242, 0.3779, 0.9293], ["O", 0.6133, 0.7758, 0.8102], ["La", 0.8147, 0.9936, 0.9245], ["Ta", 0.1926, 0.0058, 0.6891], ["O", 0.1661, 0.4266, 0.8156], ["O", 0.474, 0.9604, 0.9627], ["O", 0.1483, 0.3395, 0.6607], ["La", 0.1227, 0.6567, 0.8688], ["O", 0.7181, 0.2963, 0.8975], ["O", 0.1816, 0.8749, 0.8417], ["Ta", 0.1215, 0.3218, 0.8526], ["O", 0.4936, 0.0011, 0.6631], ["O", 0.9246, 0.5728, 0.8287], ["La", 0.384, 0.788, 0.7], ["Ta", 0.634, 0.6325, 0.6902], ["O", 0.8474, 0.6875, 0.9613], ["O", 0.7846, 0.512, 0.7697], ["O", 0.3307, 0.661, 0.9651], ["O", 0.0312, 0.0065, 0.663], ["O", 0.3142, 0.4627, 0.8687], ["O", 0.6134, 0.5751, 0.8636], ["Ta", 0.1591, 0.9465, 0.7565], ["O", 0.1468, 0.1006, 0.7747], ["O", 0.6488, 0.8389, 0.9628], ["O", 0.9715, 0.1533, 0.8277], ["O", 0.7811, 0.7598, 0.7172], ["O", 0.0474, 0.9638, 0.7203], ["O", 0.6301, 0.4733, 0.7102], ["O", 0.1439, 0.3388, 0.9622], ["O", 0.0076, 0.397, 0.8696], ["O", 0.0599, 0.1839, 0.8902], ["O", 0.0176, 0.7709, 0.7688], ["O", 0.5682, 0.1772, 0.7567], ["O", 0.6749, 0.3392, 0.9591], ["La", 0.9003, 0.6209, 0.7188], ["O", 0.3248, 0.1628, 0.6612], ["Ta", 0.0295, 0.8264, 0.9331], ["O", 0.8333, 0.1679, 0.9609], ["O", 0.7292, 0.9813, 0.8573], ["O", 0.0054, 0.9891, 0.9595], ["La", 0.5925, 0.2171, 0.6997], ["La", 0.3049, 0.378, 0.7027], ["O", 0.4906, 0.4967, 0.6594], ["O", 0.9893, 0.6558, 0.91], ["O", 0.4643, 0.0523, 0.8599], ["La", 0.2485, 0.2591, 0.9306], ["O", 0.2555, 0.2242, 0.8422], ["O", 0.5885, 0.9637, 0.9113], ["O", 0.0245, 0.2329, 0.7165], ["O", 0.9962, 0.5014, 0.6595], ["O", 0.3313, 0.6604, 0.6589], ["La", 0.7238, 0.6227, 0.8135], ["O", 0.3417, 0.755, 0.8303], ["Ta", 0.7769, 0.9642, 0.8169], ["O", 0.3248, 0.1547, 0.7192], ["O", 0.0972, 0.543, 0.7687], ["O", 0.5652, 0.3235, 0.831], ["O", 0.8521, 0.3044, 0.7974]]}, "structure_after_r2scan": {"lattice_angstrom": [[9.228, 5.328, 0.0], [-9.228, 5.328, 0.0], [0.0, 0.0, 43.931]], "sites_fractional": [["Si", 0.9998, 0.503, 0.6226], ["Si", 0.1687, 0.8347, 0.6237], ["Si", 0.0074, 0.0019, 0.6249], ["Si", 0.1642, 0.3363, 0.6235], ["Si", 0.3339, 0.6662, 0.6229], ["Si", 0.3346, 0.1688, 0.623], ["Si", 0.4971, 0.4984, 0.6223], ["Si", 0.665, 0.8304, 0.6255], ["Si", 0.5006, 0.0017, 0.6258], ["Si", 0.6688, 0.3362, 0.6228], ["Si", 0.83, 0.6644, 0.6251], ["Si", 0.836, 0.172, 0.6258], ["C", 0.1676, 0.6691, 0.6094], ["C", 0.3345, 0.0014, 0.6099], ["C", 0.1676, 0.1694, 0.6098], ["C", 0.3318, 0.4989, 0.6087], ["C", 0.5024, 0.8359, 0.6104], ["C", 0.4998, 0.3334, 0.609], ["C", 0.6658, 0.6666, 0.6097], ["C", 0.8359, 0.001, 0.6128], ["C", 0.6678, 0.1665, 0.6104], ["C", 0.8343, 0.5033, 0.609], ["C", 0.9996, 0.8324, 0.6108], ["C", 0.9987, 0.335, 0.6091], ["Si", 0.1667, 0.6673, 0.5664], ["Si", 0.3339, 0.0001, 0.5667], ["Si", 0.1667, 0.1672, 0.5666], ["Si", 0.3328, 0.4995, 0.5662], ["Si", 0.501, 0.8342, 0.5671], ["Si", 0.4996, 0.333, 0.5662], ["Si", 0.6666, 0.6667, 0.5667], ["Si", 0.8337, 0.0002, 0.5677], ["Si", 0.667, 0.1661, 0.5671], ["Si", 0.8336, 0.501, 0.5664], ["Si", 0.9996, 0.8327, 0.567], ["Si", 0.9993, 0.3333, 0.5665], ["C", 0.1667, 0.5, 0.5523], ["C", 0.3333, 0.8333, 0.5523], ["C", 0.1667, 1.0, 0.5523], ["C", 0.3333, 0.3333, 0.5523], ["C", 0.5, 0.6667, 0.5523], ["C", 0.5, 0.1667, 0.5523], ["C", 0.6667, 0.5, 0.5523], ["C", 0.8333, 0.8333, 0.5523], ["C", 0.6667, 1.0, 0.5523], ["C", 0.8333, 0.3333, 0.5523], ["C", 0.0, 0.6667, 0.5523], ["C", 0.0, 0.1667, 0.5523], ["Si", 0.1667, 0.5, 0.5092], ["Si", 0.3333, 0.8333, 0.5092], ["Si", 0.1667, 1.0, 0.5092], ["Si", 0.3333, 0.3333, 0.5092], ["Si", 0.5, 0.6667, 0.5092], ["Si", 0.5, 0.1667, 0.5092], ["Si", 0.6667, 0.5, 0.5092], ["Si", 0.8333, 0.8333, 0.5092], ["Si", 0.6667, 1.0, 0.5092], ["Si", 0.8333, 0.3333, 0.5092], ["Si", 0.0, 0.6667, 0.5092], ["Si", 0.0, 0.1667, 0.5092], ["C", 0.1667, 0.6667, 0.4948], ["C", 0.3333, 0.0, 0.4948], ["C", 0.1667, 0.1667, 0.4948], ["C", 0.3333, 0.5, 0.4948], ["C", 0.5, 0.8333, 0.4948], ["C", 0.5, 0.3333, 0.4948], ["C", 0.6667, 0.6667, 0.4948], ["C", 0.8333, 0.0, 0.4948], ["C", 0.6667, 0.1667, 0.4948], ["C", 0.8333, 0.5, 0.4948], ["C", 0.0, 0.8333, 0.4948], ["C", 0.0, 0.3333, 0.4948], ["Si", 0.1667, 0.6667, 0.4519], ["Si", 0.3333, 0.0, 0.4519], ["Si", 0.1667, 0.1667, 0.4519], ["Si", 0.3333, 0.5, 0.4519], ["Si", 0.5, 0.8333, 0.4519], ["Si", 0.5, 0.3333, 0.4519], ["Si", 0.6667, 0.6667, 0.4519], ["Si", 0.8333, 0.0, 0.4519], ["Si", 0.6667, 0.1667, 0.4519], ["Si", 0.8333, 0.5, 0.4519], ["Si", 0.0, 0.8333, 0.4519], ["Si", 0.0, 0.3333, 0.4519], ["C", 1.0, 0.5, 0.4377], ["C", 0.1667, 0.8333, 0.4377], ["C", 0.0, 0.0, 0.4377], ["C", 0.1667, 0.3333, 0.4377], ["C", 0.3333, 0.6667, 0.4377], ["C", 0.3333, 0.1667, 0.4377], ["C", 0.5, 0.5, 0.4377], ["C", 0.6667, 0.8333, 0.4377], ["C", 0.5, 1.0, 0.4377], ["C", 0.6667, 0.3333, 0.4377], ["C", 0.8333, 0.6667, 0.4377], ["C", 0.8333, 0.1667, 0.4377], ["Si", 1.0, 0.5, 0.3945], ["Si", 0.1667, 0.8333, 0.3945], ["Si", 0.0, 0.0, 0.3945], ["Si", 0.1667, 0.3333, 0.3945], ["Si", 0.3333, 0.6667, 0.3945], ["Si", 0.3333, 0.1667, 0.3945], ["Si", 0.5, 0.5, 0.3945], ["Si", 0.6667, 0.8333, 0.3945], ["Si", 0.5, 1.0, 0.3945], ["Si", 0.6667, 0.3333, 0.3945], ["Si", 0.8333, 0.6667, 0.3945], ["Si", 0.8333, 0.1667, 0.3945], ["C", 0.1667, 0.6667, 0.3802], ["C", 0.3333, 0.0, 0.3802], ["C", 0.1667, 0.1667, 0.3802], ["C", 0.3333, 0.5, 0.3802], ["C", 0.5, 0.8333, 0.3802], ["C", 0.5, 0.3333, 0.3802], ["C", 0.6667, 0.6667, 0.3802], ["C", 0.8333, 0.0, 0.3802], ["C", 0.6667, 0.1667, 0.3802], ["C", 0.8333, 0.5, 0.3802], ["C", 0.0, 0.8333, 0.3802], ["C", 0.0, 0.3333, 0.3802], ["H", 0.1667, 0.6667, 0.3558], ["H", 0.3333, 0.0, 0.3558], ["H", 0.1667, 0.1667, 0.3558], ["H", 0.3333, 0.5, 0.3558], ["H", 0.5, 0.8333, 0.3558], ["H", 0.5, 0.3333, 0.3558], ["H", 0.6667, 0.6667, 0.3558], ["H", 0.8333, 0.0, 0.3558], ["H", 0.6667, 0.1667, 0.3558], ["H", 0.8333, 0.5, 0.3558], ["H", 0.0, 0.8333, 0.3558], ["H", 0.0, 0.3333, 0.3558], ["Si", 1.0, 0.5037, 0.0017], ["Si", 0.1663, 0.8314, 0.0017], ["Si", 0.002, 0.9979, 0.9984], ["Si", 0.1615, 0.3341, 0.9993], ["Si", 0.3304, 0.6623, 0.0027], ["Si", 0.3376, 0.1644, 0.9995], ["Si", 0.4958, 0.494, 0.9984], ["Si", 0.6639, 0.8323, 0.0003], ["Si", 0.4947, 0.9908, 0.0002], ["Si", 0.6668, 0.3341, 0.9973], ["Si", 0.8355, 0.6688, 0.9996], ["Si", 0.8323, 0.1666, 0.9987], ["C", 0.1672, 0.667, 0.0159], ["C", 0.333, 0.9978, 0.0146], ["C", 0.1676, 0.1667, 0.0123], ["C", 0.3311, 0.4957, 0.0143], ["C", 0.4987, 0.8299, 0.0156], ["C", 0.5011, 0.332, 0.0137], ["C", 0.6648, 0.6644, 0.0127], ["C", 0.8348, 0.9998, 0.0128], ["C", 0.6636, 0.1638, 0.0122], ["C", 0.8306, 0.5001, 0.0139], ["C", 1.0, 0.8335, 0.0146], ["C", 0.9965, 0.3327, 0.0143], ["Si", 0.1668, 0.6669, 0.0581], ["Si", 0.3335, 0.9998, 0.0574], ["Si", 0.1668, 0.1666, 0.0564], ["Si", 0.333, 0.4986, 0.0572], ["Si", 0.4999, 0.8329, 0.0579], ["Si", 0.5006, 0.3332, 0.0567], ["Si", 0.666, 0.6657, 0.0566], ["Si", 0.834, 0.0001, 0.0566], ["Si", 0.666, 0.1664, 0.0564], ["Si", 0.8319, 0.4997, 0.057], ["Si", 0.9997, 0.8334, 0.0574], ["Si", 0.9991, 0.3328, 0.0572], ["C", 0.1667, 0.5, 0.0715], ["C", 0.3333, 0.8333, 0.0715], ["C", 0.1667, 1.0, 0.0715], ["C", 0.3333, 0.3333, 0.0715], ["C", 0.5, 0.6667, 0.0715], ["C", 0.5, 0.1667, 0.0715], ["C", 0.6667, 0.5, 0.0715], ["C", 0.8333, 0.8333, 0.0715], ["C", 0.6667, 1.0, 0.0715], ["C", 0.8333, 0.3333, 0.0715], ["C", 0.0, 0.6667, 0.0715], ["C", 0.0, 0.1667, 0.0715], ["Si", 0.1667, 0.5, 0.1146], ["Si", 0.3333, 0.8333, 0.1146], ["Si", 0.1667, 1.0, 0.1146], ["Si", 0.3333, 0.3333, 0.1146], ["Si", 0.5, 0.6667, 0.1146], ["Si", 0.5, 0.1667, 0.1146], ["Si", 0.6667, 0.5, 0.1146], ["Si", 0.8333, 0.8333, 0.1146], ["Si", 0.6667, 1.0, 0.1146], ["Si", 0.8333, 0.3333, 0.1146], ["Si", 0.0, 0.6667, 0.1146], ["Si", 0.0, 0.1667, 0.1146], ["C", 0.1667, 0.6667, 0.129], ["C", 0.3333, 0.0, 0.129], ["C", 0.1667, 0.1667, 0.129], ["C", 0.3333, 0.5, 0.129], ["C", 0.5, 0.8333, 0.129], ["C", 0.5, 0.3333, 0.129], ["C", 0.6667, 0.6667, 0.129], ["C", 0.8333, 0.0, 0.129], ["C", 0.6667, 0.1667, 0.129], ["C", 0.8333, 0.5, 0.129], ["C", 0.0, 0.8333, 0.129], ["C", 0.0, 0.3333, 0.129], ["Si", 0.1667, 0.6667, 0.172], ["Si", 0.3333, 0.0, 0.172], ["Si", 0.1667, 0.1667, 0.172], ["Si", 0.3333, 0.5, 0.172], ["Si", 0.5, 0.8333, 0.172], ["Si", 0.5, 0.3333, 0.172], ["Si", 0.6667, 0.6667, 0.172], ["Si", 0.8333, 0.0, 0.172], ["Si", 0.6667, 0.1667, 0.172], ["Si", 0.8333, 0.5, 0.172], ["Si", 0.0, 0.8333, 0.172], ["Si", 0.0, 0.3333, 0.172], ["C", 1.0, 0.5, 0.1862], ["C", 0.1667, 0.8333, 0.1862], ["C", 0.0, 0.0, 0.1862], ["C", 0.1667, 0.3333, 0.1862], ["C", 0.3333, 0.6667, 0.1862], ["C", 0.3333, 0.1667, 0.1862], ["C", 0.5, 0.5, 0.1862], ["C", 0.6667, 0.8333, 0.1862], ["C", 0.5, 1.0, 0.1862], ["C", 0.6667, 0.3333, 0.1862], ["C", 0.8333, 0.6667, 0.1862], ["C", 0.8333, 0.1667, 0.1862], ["Si", 1.0, 0.5, 0.2293], ["Si", 0.1667, 0.8333, 0.2293], ["Si", 0.0, 0.0, 0.2293], ["Si", 0.1667, 0.3333, 0.2293], ["Si", 0.3333, 0.6667, 0.2293], ["Si", 0.3333, 0.1667, 0.2293], ["Si", 0.5, 0.5, 0.2293], ["Si", 0.6667, 0.8333, 0.2293], ["Si", 0.5, 1.0, 0.2293], ["Si", 0.6667, 0.3333, 0.2293], ["Si", 0.8333, 0.6667, 0.2293], ["Si", 0.8333, 0.1667, 0.2293], ["C", 0.1667, 0.6667, 0.2436], ["C", 0.3333, 0.0, 0.2436], ["C", 0.1667, 0.1667, 0.2436], ["C", 0.3333, 0.5, 0.2436], ["C", 0.5, 0.8333, 0.2436], ["C", 0.5, 0.3333, 0.2436], ["C", 0.6667, 0.6667, 0.2436], ["C", 0.8333, 0.0, 0.2436], ["C", 0.6667, 0.1667, 0.2436], ["C", 0.8333, 0.5, 0.2436], ["C", 0.0, 0.8333, 0.2436], ["C", 0.0, 0.3333, 0.2436], ["H", 0.1667, 0.6667, 0.268], ["H", 0.3333, 0.0, 0.268], ["H", 0.1667, 0.1667, 0.268], ["H", 0.3333, 0.5, 0.268], ["H", 0.5, 0.8333, 0.268], ["H", 0.5, 0.3333, 0.268], ["H", 0.6667, 0.6667, 0.268], ["H", 0.8333, 0.0, 0.268], ["H", 0.6667, 0.1667, 0.268], ["H", 0.8333, 0.5, 0.268], ["H", 0.0, 0.8333, 0.268], ["H", 0.0, 0.3333, 0.268], ["La", 0.3711, 0.6079, 0.7838], ["O", 0.664, 0.8154, 0.6637], ["Ta", 0.4646, 0.7871, 0.9363], ["O", 0.3298, 0.7277, 0.9028], ["O", 0.4859, 0.6297, 0.713], ["La", 0.6706, 0.5533, 0.9247], ["O", 0.3108, 0.3939, 0.7568], ["O", 0.3502, 0.1588, 0.9622], ["O", 0.4746, 0.4742, 0.811], ["Ta", 0.0113, 0.3782, 0.6905], ["O", 0.6726, 0.3452, 0.6589], ["O", 0.6007, 0.0265, 0.8095], ["O", 0.3345, 0.0052, 0.7873], ["O", 0.8659, 0.3841, 0.7146], ["O", 0.8879, 0.8364, 0.9055], ["O", 0.1587, 0.8308, 0.9643], ["Ta", 0.9465, 0.5058, 0.7891], ["Ta", 0.614, 0.0259, 0.7627], ["La", 0.0659, 0.9907, 0.8626], ["O", 0.8953, 0.8702, 0.8222], ["O", 0.176, 0.849, 0.662], ["O", 0.6556, 0.0214, 0.7203], ["O", 0.1753, 0.5225, 0.7086], ["La", 0.5229, 0.7423, 0.867], ["Ta", 0.3872, 0.9495, 0.8262], ["O", 0.1813, 0.9795, 0.9095], ["O", 0.4878, 0.4795, 0.961], ["O", 0.8026, 0.0346, 0.7741], ["Ta", 0.4626, 0.3809, 0.8553], ["O", 0.4733, 0.3229, 0.8964], ["O", 0.2435, 0.8863, 0.7195], ["La", 0.056, 0.2587, 0.7727], ["La", 0.7393, 0.2355, 0.849], ["O", 0.8511, 0.1869, 0.6638], ["La", 0.8558, 0.0001, 0.6994], ["O", 0.8146, 0.6608, 0.6628], ["La", 0.5241, 0.1375, 0.9239], ["O", 0.4531, 0.8418, 0.7598], ["O", 0.5533, 0.6898, 0.9159], ["La", 0.4286, 0.2761, 0.7768], ["O", 0.0076, 0.5236, 0.9654], ["La", 0.9572, 0.3826, 0.9287], ["O", 0.6229, 0.7742, 0.8111], ["La", 0.8216, 0.9978, 0.9245], ["Ta", 0.1997, 0.005, 0.6885], ["O", 0.1816, 0.4255, 0.8159], ["O", 0.4773, 0.9594, 0.9628], ["O", 0.1503, 0.3382, 0.6608], ["La", 0.1345, 0.6659, 0.8683], ["O", 0.7443, 0.282, 0.899], ["O", 0.1991, 0.8869, 0.8429], ["Ta", 0.1354, 0.3255, 0.853], ["O", 0.496, 0.0029, 0.6633], ["O", 0.9386, 0.5744, 0.8282], ["La", 0.3981, 0.7919, 0.6993], ["Ta", 0.6384, 0.6328, 0.6901], ["O", 0.8498, 0.6878, 0.9617], ["O", 0.7944, 0.5169, 0.7699], ["O", 0.3321, 0.6603, 0.9654], ["O", 0.0363, 0.0061, 0.663], ["O", 0.3274, 0.4634, 0.8697], ["O", 0.625, 0.5768, 0.8643], ["Ta", 0.1735, 0.9477, 0.7562], ["O", 0.1575, 0.1, 0.7744], ["O", 0.6518, 0.8386, 0.9629], ["O", 0.981, 0.1542, 0.8286], ["O", 0.786, 0.7624, 0.7171], ["O", 0.0563, 0.9592, 0.7202], ["O", 0.6339, 0.4735, 0.7106], ["O", 0.1486, 0.3369, 0.9618], ["O", 0.0275, 0.4073, 0.8699], ["O", 0.0636, 0.1877, 0.8917], ["O", 0.0355, 0.7684, 0.7684], ["O", 0.581, 0.1795, 0.7564], ["O", 0.6712, 0.3401, 0.9596], ["La", 0.9056, 0.6235, 0.7174], ["O", 0.3279, 0.1648, 0.6612], ["Ta", 0.0346, 0.828, 0.9331], ["O", 0.8365, 0.1701, 0.9609], ["O", 0.7405, 0.9799, 0.8577], ["O", 0.0069, 0.9886, 0.96], ["La", 0.6035, 0.2171, 0.6993], ["La", 0.3107, 0.3773, 0.7021], ["O", 0.4929, 0.4967, 0.6597], ["O", 0.9997, 0.6594, 0.9102], ["O", 0.4819, 0.0563, 0.8601], ["La", 0.2586, 0.2584, 0.9304], ["O", 0.2647, 0.2232, 0.8451], ["O", 0.5915, 0.9578, 0.9113], ["O", 0.0308, 0.233, 0.7168], ["O", 0.9991, 0.5026, 0.6599], ["O", 0.3332, 0.6599, 0.659], ["La", 0.7343, 0.6215, 0.8141], ["O", 0.3525, 0.7588, 0.8311], ["Ta", 0.7869, 0.9637, 0.8171], ["O", 0.3323, 0.156, 0.7194], ["O", 0.1156, 0.5439, 0.7696], ["O", 0.5825, 0.3278, 0.8325], ["O", 0.8669, 0.3116, 0.7968]]}, "definitions": "The barrier for holes is the channel's valence edge less the insulator's, and that for electrons is the insulator's conduction edge less the channel's. By our own rule, the glass's valence edge passes over one filled level for every 20 anions, which in oxides usually puts it 0.2 to 0.7 eV under the highest, and with nitrogen can put it further. Its conduction edge passes over up to as many empty levels that are spread over fewer than ten atoms.", "run_times": ["r²SCAN and HSE06 on the channel's crystal (8 atoms): 8 s on 16 vCPUs (Intel Xeon).", "melt, quench and vibrations of the glass with PET-MAD, 6 runs (93 atoms): 707 to 1,874 s each on 4 vCPUs (AMD EPYC, Intel Xeon).", "r²SCAN relaxation of the glass in the DFT code, 6 runs (93 atoms): 169 to 746 s each on 16 vCPUs (AMD EPYC, Intel Xeon).", "levels of the glass in the DFT code, once with HSE06 and twice with dielectric-dependent PBE0, 6 runs (93 atoms): 213 to 417 s each on 16 vCPUs (AMD EPYC, Intel Xeon).", "melt and quench of the insulator on the channel with PET-MAD, 10 runs (267 atoms): 1,206 to 1,917 s each on 16 vCPUs (AMD EPYC).", "r²SCAN relaxation of the stack in the DFT code, 10 runs (363 atoms): 194 to 410 s each on 16 vCPUs (AMD EPYC, Intel Xeon)."]}